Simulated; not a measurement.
{"formula": "BaTeO4", "space_group": "Pbcn", "property": "band gap", "method": {"name": "HSE06, without phonons or spin–orbit coupling, but for the values that name the coupling", "program": "dft", "known_error": "In our tests on crystals other than halides to which it gave 4 to 6 eV, HSE06 missed 14 measured band gaps by 0.4 eV on average, nearly always too narrow, and 28 edges of absorption by as much, either way."}, "notes": ["The change that spin–orbit coupling makes to the gap is from HSE06 made self-consistent with it."], "structure": {"cell": {"a": 5.976, "b": 13.658, "c": 5.066}, "sites": [["Ba", "4c", 0, 0.1638, 0.25], ["Te", "4c", 0, 0.433, 0.25], ["O", "8d", 0.1745, 0.4595, 0.5727], ["O", "8d", 0.2069, 0.3397, 0.1444]], "relaxed_in": "r²SCAN", "starting_structure": "a calculated one from the Alexandria database"}, "values": {"band_gap_eV": 4.22, "gap_type": "direct", "valence_top_at": "Γ", "conduction_bottom_at": "Γ", "least_direct_gap_eV": 4.22, "band_gap_with_spin_orbit_eV": 4.22, "least_direct_gap_with_spin_orbit_eV": 4.22}, "ground_state": {"method": "r²SCAN", "program": "dft", "energy_above_hull_meV_per_atom": 0, "band_gap_eV": 3.1, "band_gap_with_spin_orbit_eV": 3.1, "magnetic_order": "none"}, "run_times": {"this_property": ["HSE06 single point with band energies (24 atoms, 18 k-points, bands at 6 k-points): 22 s on 16 vCPUs (AMD EPYC).", "HSE06 single point (24 atoms, 12 k-points): 12 s on 16 vCPUs (AMD EPYC).", "HSE06+SOC single point (24 atoms, 12 k-points): 62 s on 16 vCPUs (AMD EPYC).", "Together these used 26 vCPU-minutes."]}}